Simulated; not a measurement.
{"formula": "Ac2ScMoO6", "space_group": "P2_1/c", "property": "relaxed structure and formation energy", "method": {"name": "r²SCAN+U (U = 2.7 eV on Mo)", "program": "our DFT code", "known_error": "On oxides and halides with a U in our tests, it missed measured formation enthalpies by 0.03 eV per atom and volumes by 1% on average."}, "notes": ["The values with spin–orbit coupling rest on a further run, with no atom moved and the spins started along c. All the others leave it out.", "The hull is built from a list of measured and predicted phases of these elements, in the same method. Most of those were relaxed by a learned potential and then loosely by DFT, which in a few left the potential's cell as it was.", "The energies of the metals with a U, and of O₂, F₂ and Cl₂, each have a shift that is fitted to measured formation enthalpies.", "A label such as O1 counts that element's sites, in the structure's order.", "The formation energy is relative to hcp Sc (ferromagnetic in r²SCAN, unlike the real metal; the moments lower that metal by about 40 meV per Sc atom), fcc Ac, Mo's fitted energy and O₂'s fitted energy.", "Our list of phases has no other structure of this formula, so none was compared.", "In r²SCAN+U, our DFT code puts Mo₂O₃, of which our lists have no measured sample, 0.2 eV per Mo below a mixture of Mo and MoO₂, with the metal at its fitted energy. VASP, whose U acts on other orbitals, puts it 0.1 eV above. So the energy of a reaction in which trivalent Mo changes its valence is unsure by a few tenths of an eV per Mo, which can bear on the energy above the hull. The U also works against Mo–Mo bonds, and removes the pairs of MoO₂'s measured structure.", "Actinium has no stable isotope, so this crystal is radioactive.", "The gap in r²SCAN+U may be too narrow, but a U on Mo or W can also open a gap in a crystal that is really a metal.", "r²SCAN+U can choose the wrong magnetic order, or give one to a crystal that really has none."], "values": {"formation_energy_eV_per_atom": -3.432, "energy_above_hull_meV_per_atom": 0, "band_gap_eV": 3.01, "gap_is_direct": false, "least_direct_gap_eV": 3.24, "density_g_per_cm3": 8.19, "volume_Å3_per_atom": 14.0, "magnetic_order": "antiferromagnetic", "kind_of_order_is_decided_in_this_method": true, "net_moment_μB_per_formula_unit": 0.0, "formation_energy_with_spin_orbit_eV_per_atom": -3.428, "band_gap_with_spin_orbit_eV": 3.0, "dimensions_of_bonding": 3, "is_polar": false, "nearest_neighbours_Å": {"Sc–O": 2.1, "Mo–O": 2.13, "Ac–O": 2.51}, "neighbours": {"Sc": "6 O at 2.10 Å [ScO₆ octahedron]", "Ac": "10 O (8 at 2.51 to 2.93 and 2 at 3.29 to 3.35 Å) [2 more O at 3.49 to 3.51 Å]", "Mo": "6 O at 2.13 Å [MoO₆ octahedron]", "O1": "1 Sc at 2.10 Å, 1 Mo at 2.13 Å (Sc–O–Mo 154°) and 3 Ac (1 at 2.53, 1 at 2.78 and 1 at 2.93 Å)", "O2": "1 Sc at 2.10 Å, 1 Mo at 2.13 Å (Sc–O–Mo 155°) and 3 Ac (1 at 2.54, 1 at 2.79 and 1 at 2.92 Å)", "O3": "1 Sc at 2.10 Å, 1 Mo at 2.13 Å (Sc–O–Mo 154°) and 4 Ac (2 at 2.51 to 2.65 and 2 at 3.29 to 3.35 Å)"}, "shortest_distances_of_other_pairs_Å": {"Ac–Mo": 3.41, "Sc–Ac": 3.42}, "lowest_mixture_of_other_formulas": [{"formula": "AcMoO3", "space_group": "Pnma", "share_of_atoms": 0.5, "formation_energy_eV_per_atom": -2.944, "structure_is_by_analogy": true}, {"formula": "AcScO3", "space_group": "Pnma", "share_of_atoms": 0.5, "formation_energy_eV_per_atom": -3.912, "structure_is_by_analogy": true}], "energy_above_that_mixture_meV_per_atom": -4}, "structure": {"cell": {"a": 5.816, "b": 5.851, "c": 10.067, "beta": 125.18}, "sites": [["Sc", "2a", 0, 0, 0], ["Ac", "4e", 0.243, 0.0342, 0.7502], ["Mo", "2d", 0.5, 0, 0.5], ["O", "4e", 0.1673, 0.2149, 0.4562], ["O", "4e", 0.2428, 0.7114, 0.458], ["O", "4e", 0.3276, 0.0218, 0.2478]], "relaxed_in": "r²SCAN+U (U = 2.7 eV on Mo)", "before_relaxation": {"source": "a calculated one from the Alexandria database", "space_group": "P2_1/c", "cell": {"a": 5.847, "b": 5.933, "c": 10.148, "beta": 125.12}, "sites": [["Sc", "2a", 0, 0, 0], ["Ac", "4e", 0.2414, 0.0408, 0.7502], ["Mo", "2d", 0.5, 0, 0.5], ["O", "4e", 0.1586, 0.212, 0.4526], ["O", "4e", 0.2432, 0.7064, 0.4548], ["O", "4e", 0.3334, 0.0273, 0.2469]]}}, "notes_on_the_results": {"notes": ["DFT reaches this structure both by itself and after a learned potential has taken the relaxation's first steps. No distortion of lower symmetry was looked for, except any that an order of spins or orbitals brings, so the crystal may be unstable against one.", "Through its 6 O, Sc shares faces with 4 Ac, edges with 4 Ac, and corners with 6 Mo. Through its 10 O, Ac shares faces with 2 Sc, 2 Ac and 2 Mo, edges with 2 Sc, 4 Ac and 2 Mo, and corners with 8 Ac. Through its 6 O, Mo shares faces with 4 Ac, edges with 4 Ac, and corners with 6 Sc.", "Occupations of the d shells' natural orbitals, out of 1 for each spin, with U = 2.7 eV on Mo: Mo, majority 0.98, 0.97, 0.96, 0.30 × 2 and minority 0.26 × 2, 0.12, 0.11 × 2.", "The band gap is indirect, from the zone-boundary point k = (0.5, 0.5, 0) to Γ. The least direct gap lies at the zone-boundary point k = (0, 0, 0.5). Here k is in the reciprocal axes of the conventional cell."]}, "run_times": {"relaxation_and_ground_state": ["The learned potential PET-MAD, first guess at the structure, which DFT may not use (20 atoms): 15 s on 4 vCPUs (AMD EPYC).", "Our DFT code, r²SCAN+U single point, 6 runs (20 atoms): from 45 s (36 k-points, light settings) to 84 s (36 k-points, spin-polarised) on 4 vCPUs (Intel Xeon), summing to 6.7 min.", "Our DFT code, r²SCAN+U single point, 9 runs (spin-polarised): from 18 s (40 atoms, 16 k-points, light settings) to 1.9 min (20 atoms, 150 k-points) on 16 vCPUs, summing to 7.2 min.", "Our DFT code, r²SCAN+U relaxation, 2 runs (20 atoms, spin-polarised): 99 s (24 k-points, 6 steps) and 2.9 min (36 k-points, 10 steps) on 16 vCPUs (Intel Xeon).", "Our DFT code, r²SCAN+U single point with band energies, 3 runs (20 atoms, spin-polarised): from 15 s (24 k-points, bands at 14 k-points) to 1.7 min (150 k-points, bands at 146 k-points) on 16 vCPUs, summing to 3.4 min.", "Our DFT code, r²SCAN+U+SOC single point with band energies (20 atoms, 24 k-points, bands at 14 k-points): 2.7 min on 16 vCPUs (Intel Xeon).", "Together these used 5.2 vCPU-hours."]}}